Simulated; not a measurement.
{"formula": "Ce3Ru4Al12", "space_group": "P6_3/mmc", "property": "pair of antisites", "of": {"defect": "Al and Ru on each other's sites", "charge": 0}, "method": {"name": "r²SCAN supercell, relaxed in a fixed cell", "program": "dft", "known_error": "It wasn't checked against measurement; in our tests larger cells changed it by up to 0.52 eV, and may change it by more where the two atoms aren't neighbours or leave their sites."}, "notes": ["Two nearby atoms of unlike elements, from among Al, Ce and Ru, were exchanged in an antiferromagnetic supercell of 76 atoms that repeats every 8.9 Å, and all atoms were relaxed in the fixed cell.", "An element's sites are numbered in the order in which the structure lists them.", "The remaining notes are on the crystal's structure and ground state.", "r²SCAN leaves the 4f electron of trivalent Ce at the Fermi level, which can make an insulator a metal. A partly filled 4f shell has several states in r²SCAN, and a calculation can end in one that is up to 0.1 eV per atom above the lowest.", "r²SCAN can give a metal moments that are too large, or that the real one lacks, and can choose the wrong order."], "caution": "Some of these results are doubtful; see the notes after them.", "structure": {"cell": {"a": 8.858, "c": 9.534}, "sites": [["Ce", "6h", 0.1935, 0.387, 0.25], ["Ru", "2a", 0, 0, 0], ["Ru", "6g", 0.5, 0, 0], ["Al", "2b", 0, 0, 0.25], ["Al", "4f", "1/3", "2/3", 0.0028], ["Al", "6h", 0.5618, 0.1236, 0.25], ["Al", "12k", 0.162, 0.324, 0.5777]], "relaxed_in": "r²SCAN", "starting_structure": "a measured one from the Crystallography Open Database"}, "values": {"energy_to_exchange_two_nearby_atoms_eV": 1.37}, "ground_state": {"method": "r²SCAN", "program": "dft", "energy_above_hull_meV_per_atom": 0, "magnetic_order": "antiferromagnetic"}, "notes_on_the_results": {"notes": ["Those differ slightly, which adds to the error of any difference between the runs, and can by itself fail a check.", "The cheapest pair that stays exchanged is Al3–Ru2 (2.57 Å), whose exchange takes 1.37 eV.", "The mean distance to the atoms that were nearest to each site goes from 2.75 to 2.71 Å with Ru on Al3's site (7 Al and 1 Ru, which end at 2.55 to 2.79 Å) and from 2.63 to 2.71 Å with Al on Ru2's site (7 Al and 1 Ru, which end at 2.55 to 2.82 Å).", "It has a net moment of 0.08 μB.", "A learned potential (PET-OMat) gave DFT its first guesses, and found no other low minimum by pushing the atoms around this pair, leaving aside any in which it goes back. Also relaxed: Al3–Ce (3.06 Å), 0.29 eV higher; Al4–Ru2 (2.70 Å), 0.49 eV higher; Al2–Ru2 (2.56 Å), 0.51 eV higher; Al1–Ce (5.62 Å), 2.67 eV higher. Part of that comparison is only on the relaxation's coarser k-points. Al1–Ce (2.97 Å) doesn't count, since on relaxing one of the two atoms goes back to its own site. Further pairs were relaxed only with that potential, which puts Al2–Ce (3.19 Å), Al4–Ce (3.16 Å), Al4–Ru1 (2.59 Å) and 7 more higher, though it can misrank them."]}, "run_times": {"this_property": ["The learned potential PET-OMat, relaxations of a supercell with an antisite pair, 2 runs (76 atoms): 31 s (1 defect position) and 57 s (15 defect positions) on 16 vCPUs (AMD EPYC).", "r²SCAN relaxation in a fixed cell, 9 runs (76 atoms, 18 k-points, spin-polarised): from 2.4 min (6 steps) to 6.6 min (5 steps) on 16 vCPUs (Intel Xeon), summing to 37 min.", "r²SCAN single point, 14 runs (spin-polarised): from 43 s (38 atoms, 36 k-points) to 18 min (76 atoms, 147 k-points) on 16 vCPUs, summing to 65 min.", "r²SCAN relaxation in a fixed cell, with its SCF unconverged, 2 runs (76 atoms, 18 k-points, spin-polarised): 25 to 29 min each on 16 vCPUs (Intel Xeon).", "r²SCAN relaxation in a fixed cell, 2 runs (76 atoms, 18 k-points, spin-polarised): 51 min (5 steps) and 3.2 h (14 steps) on 32 vCPUs.", "r²SCAN single point, with its SCF unconverged (76 atoms, 18 k-points, spin-polarised): 77 min on 16 vCPUs (Intel Xeon).", "r²SCAN single point (76 atoms, 18 k-points, spin-polarised): 27 min on 32 vCPUs (AMD EPYC).", "Together these used 205 vCPU-hours.", "Its runs, timed or not, include those on the perfect crystal."]}}